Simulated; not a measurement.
{"material": "amorphous SiO₂/largely crystalline HfO₂ with an oxide layer of 50% Nb and 50% Zr, at 10.9×10¹⁴ cations/cm²", "family": "thinner and thicker dipole layers between amorphous silica and largely crystalline hafnia", "design": {"dopant": "Zr", "codopant": "Nb", "share": 50, "cations": 12}, "added_cations_1e14_per_cm2": {"Nb": 5.44, "Zr": 5.44}, "method": "Learned potentials made this structure. NEP89 quenched the two films, and PET-MAD relaxed them, and then, with every mass set to 25 u, melted the middle of the stack at 5000 K, held it at 3200 K for 4.5 ps, cooled it to 1400 K in 9 ps and then to 100 K, and relaxed it. r²SCAN at 500 eV (PAW, Γ point, dipole correction) then relaxed it for up to 12 steps, towards 0.12 eV/Å. Atoms tagged 0 stayed where the potentials put them, and those tagged 2 moved as one body. The undoped stacks' and crystalline oxides' values were calculated beforehand in the DFT code, with the same PAW files. A threshold shift is the vacuum step of a blank, which is the same stack with a layer of HfO₂, less this stack's. The blank's layer has as many cations as this one. What HSE06 adds to the blank is taken from a blank with eight. No cell was tested for whether bonds still join the silica to the hafnia.", "check_against_measurements": "At this dose the method failed its check. With La, Al and Y, mean shifts from the blank were 0.37 V off, where predicting no shift gives 0.29, though the three came out in the measured order. From the stack with no layer, which wasn't the check's zero, they were 0.20 V off. The measured values were interpolated or scaled from other doses, and the other elements and quantities are unchecked at this one. No measured shift was compared for Nb. No measured shift was compared for Zr.", "limits": "There is no silicon channel, gate metal or fixed charge, and the layer was put at the interface by hand. The potentials have no explicit long-range electrostatics. PET-MAD's energies favour large dipoles more than r²SCAN's do, so it probably exaggerates differences between layers. The slab's free faces can set its gap. The melt's height is fixed by an assumed volume for each oxide, which the added thickness mostly repeats.", "note": "This is one small glass. Its step scatters from glass to glass by 0.6 to 1.2 V, depending on the layer, so only the mean of many is a prediction. A state's shares are as the DFT code divides it among the atoms, and another division would give other shares.", "zero_of_the_shifts": "The blank only adds HfO₂ to HfO₂, which should shift nothing, yet its vacuum step lies 0.41 ± 0.05 V from that of the stack with no layer, for an unknown cause. So the zero of these shifts is unsure by about that much, and those from the blank were mostly more negative than the measured ones. This layer's mean shift is negative from the blank and positive from the stack with no layer, so the calculation doesn't show which way it moves a threshold.", "threshold_shift_of_all_cells_V": {"mean": -0.252, "standard_error": 0.07, "cells": 127, "mean_from_the_stack_with_no_layer": 0.148}, "r2SCAN": {"vacuum_step_hafnia_less_silica_eV": -2.046, "slab_gap_eV": 3.725, "highest_filled_state_shares": {"O": 0.96, "Si": 0.03, "Hf": 0.0, "Nb": 0.0, "Zr": 0.01}, "lowest_empty_state_shares": {"O": 0.32, "Si": 0.0, "Hf": 0.05, "Nb": 0.51, "Zr": 0.13}, "threshold_shift_V": 1.346, "largest_force_left_eV_per_angstrom": 0.11, "dopants": {"Nb": {"effective_coordination_number": 4.52, "oxygen_bond_angstrom": 1.909, "share_of_its_oxygens_on_Si": 0.19, "share_of_its_oxygens_on_Hf": 0.41}, "Zr": {"effective_coordination_number": 5.05, "oxygen_bond_angstrom": 2.08, "share_of_its_oxygens_on_Si": 0.31, "share_of_its_oxygens_on_Hf": 0.28}}, "Si_O_Si_bridges": 41, "oxygens_on_one_Si": 14, "O_O_bonds": 0}, "structure_from_the_learned_potentials": {"cell_angstrom": [10.5, 10.5, 31.0], "elements": "O O O O O O Si Si O Si Si O Si Si O O O Si O O O O O Si O Si O O O O O O Si O O Si Si Si O Si O O O O Si O O O Si O O Si Si Si O Si O O O Si O Si O O O Si O O O Si O O O Hf O Hf O O Hf O O O O O Hf Hf O O O O O O Hf O Hf O O O O Hf O O O O O O Hf Hf Hf Hf O O Hf O O O Hf Hf O O O Hf O O O Hf Hf Hf O Hf O O O Hf Hf O O Hf O O O O O Hf O Nb Zr O Zr O O O Nb Zr O Nb O Nb O O O O O Zr O O O O O O O O Nb O Zr O O O Zr Nb O O O", "tags": "010010110101110000001111100001100101110110010101000011100010001111111111211221122212122212112112111122211112121122222122212122222121121112112111111111111111111111111111111111111111111", "positions_angstrom": [[6.141, 8.973, 7.375], [0.028, 5.789, 11.265], [9.391, 1.949, 9.134], [10.166, 5.298, 6.328], [1.032, 7.836, 9.994], [6.963, 2.756, 8.487], [8.352, 3.204, 9.248], [0.069, 2.572, 13.627], [1.742, 6.793, 5.556], [3.958, 10.004, 10.662], [8.683, 5.002, 6.935], [8.728, 0.107, 11.19], [7.005, 3.911, 11.8], [0.536, 7.336, 11.472], [5.403, 3.307, 6.529], [3.148, 7.397, 7.733], [1.824, 9.548, 8.058], [3.17, 6.574, 6.329], [3.683, 3.306, 8.507], [4.172, 9.455, 9.124], [4.967, 0.782, 10.627], [8.213, 3.477, 10.821], [7.154, 8.482, 12.031], [3.098, 3.862, 9.937], [4.592, 9.043, 11.831], [0.199, 6.823, 6.079], [8.494, 9.266, 6.651], [4.538, 7.1, 5.6], [6.724, 8.22, 5.079], [3.721, 2.968, 11.106], [4.108, 1.302, 13.075], [7.877, 6.436, 6.713], [0.592, 8.653, 8.645], [1.48, 3.898, 10.003], [10.077, 9.801, 9.128], [9.022, 0.398, 9.613], [8.55, 9.28, 12.131], [4.398, 8.834, 16.119], [7.638, 0.006, 8.889], [5.678, 7.847, 11.819], [9.191, 0.286, 15.921], [3.407, 5.007, 6.58], [8.854, 4.558, 8.508], [9.086, 2.805, 14.258], [5.357, 8.448, 6.018], [8.672, 9.82, 13.666], [4.016, 9.436, 6.36], [5.099, 6.765, 12.857], [8.147, 7.855, 5.869], [7.968, 3.675, 6.249], [6.979, 1.038, 6.541], [7.304, 10.127, 7.362], [4.77, 1.933, 11.724], [5.182, 5.764, 9.952], [0.278, 0.957, 13.63], [4.506, 4.257, 7.496], [0.11, 7.644, 7.481], [5.345, 5.358, 8.409], [5.748, 9.664, 15.737], [3.329, 9.028, 7.808], [9.567, 7.525, 5.101], [6.842, 2.643, 6.877], [6.076, 4.831, 10.889], [0.731, 9.327, 14.554], [1.154, 3.229, 14.618], [9.938, 10.335, 14.543], [3.62, 5.402, 10.226], [2.554, 10.302, 11.442], [5.618, 7.265, 10.284], [0.88, 4.423, 11.435], [9.758, 8.25, 11.873], [2.132, 4.759, 12.358], [10.332, 3.586, 25.919], [1.491, 1.278, 21.757], [6.84, 10.457, 22.144], [10.33, 10.276, 24.393], [5.08, 9.158, 24.106], [10.03, 6.278, 18.33], [5.191, 1.279, 21.779], [5.08, 6.436, 23.907], [5.081, 3.906, 24.097], [6.828, 3.586, 25.916], [5.228, 0.128, 20.063], [8.58, 9.161, 24.1], [5.469, 6.396, 18.317], [6.83, 5.024, 24.387], [10.333, 6.392, 25.859], [10.328, 1.142, 25.87], [4.993, 5.446, 20.281], [1.579, 9.156, 24.102], [7.463, 9.384, 18.074], [4.754, 3.015, 20.884], [1.579, 7.684, 25.49], [10.153, 9.44, 18.349], [5.003, 6.817, 21.808], [8.581, 3.911, 24.104], [1.474, 7.862, 19.806], [6.803, 5.312, 22.255], [8.744, 0.242, 20.097], [8.614, 1.21, 21.842], [5.088, 1.185, 23.909], [8.58, 6.438, 23.904], [3.327, 8.832, 25.921], [2.853, 0.967, 15.045], [3.353, 0.552, 22.201], [10.426, 7.762, 21.908], [6.929, 9.191, 20.236], [1.58, 2.437, 25.495], [8.632, 6.655, 21.747], [5.08, 7.685, 25.493], [3.397, 7.94, 21.861], [9.95, 4.201, 16.442], [10.332, 5.022, 24.387], [3.331, 6.389, 25.862], [1.585, 6.433, 23.904], [10.328, 8.833, 25.918], [3.33, 10.27, 24.392], [8.555, 4.734, 17.961], [6.829, 6.392, 25.861], [6.83, 8.834, 25.919], [8.581, 1.191, 23.909], [0.001, 9.226, 20.398], [1.582, 3.904, 24.1], [1.535, 5.429, 20.346], [3.331, 3.583, 25.918], [3.331, 5.022, 24.388], [8.579, 7.688, 25.489], [5.082, 2.438, 25.491], [3.333, 1.141, 25.862], [6.579, 4.147, 20.604], [1.576, 1.184, 23.912], [5.527, 7.86, 19.676], [6.555, 4.417, 18.605], [6.83, 10.276, 24.394], [10.484, 4.049, 20.621], [9.539, 3.1, 19.07], [7.09, 2.446, 21.541], [8.581, 2.438, 25.496], [3.339, 5.364, 22.265], [10.23, 5.238, 22.274], [6.835, 1.144, 25.87], [9.398, 7.885, 16.058], [6.86, 7.832, 21.843], [1.783, 6.793, 21.839], [2.279, 6.001, 14.998], [4.118, 0.624, 18.512], [6.981, 0.649, 16.149], [6.18, 2.574, 12.163], [0.771, 7.269, 14.918], [3.404, 5.853, 18.501], [5.936, 2.024, 15.141], [1.596, 7.428, 12.745], [8.636, 4.622, 14.688], [9.55, 1.041, 18.141], [10.338, 10.435, 22.252], [4.134, 2.444, 14.841], [1.84, 3.061, 20.922], [1.282, 3.333, 16.581], [1.475, 4.403, 18.163], [7.524, 4.681, 13.12], [1.487, 7.491, 16.897], [8.678, 8.066, 20.104], [7.916, 1.799, 17.523], [2.622, 10.178, 13.571], [3.467, 8.763, 14.76], [9.861, 5.945, 14.279], [7.52, 6.647, 17.985], [8.53, 5.104, 20.317], [10.129, 2.487, 21.831], [5.452, 1.195, 17.538], [3.626, 9.679, 17.368], [7.535, 4.846, 16.113], [1.543, 6.523, 18.412], [3.216, 3.249, 16.32], [3.233, 4.107, 19.865], [1.278, 0.26, 20.108], [3.262, 2.218, 18.866], [0.758, 1.723, 17.244], [3.362, 5.813, 13.397], [8.847, 8.07, 17.759], [4.83, 7.396, 16.731], [0.101, 3.19, 12.144], [4.253, 4.033, 13.909]]}, "structure_after_r2SCAN": {"cell_angstrom": [10.5, 10.5, 31.0], "elements": "O O O O O O Si Si O Si Si O Si Si O O O Si O O O O O Si O Si O O O O O O Si O O Si Si Si O Si O O O O Si O O O Si O O Si Si Si O Si O O O Si O Si O O O Si O O O Si O O O Hf O Hf O O Hf O O O O O Hf Hf O O O O O O Hf O Hf O O O O Hf O O O O O O Hf Hf Hf Hf O O Hf O O O Hf Hf O O O Hf O O O Hf Hf Hf O Hf O O O Hf Hf O O Hf O O O O O Hf O Nb Zr O Zr O O O Nb Zr O Nb O Nb O O O O O Zr O O O O O O O O Nb O Zr O O O Zr Nb O O O", "tags": "010010110101110000001111100001100101110110010101000011100010001111111111211221122212122212112112111122211112121122222122212122222121121112112111111111111111111111111111111111111111111", "positions_angstrom": [[6.141, 8.973, 7.375], [-0.014, 5.804, 11.193], [9.391, 1.949, 9.134], [10.166, 5.298, 6.328], [1.049, 7.847, 9.987], [6.963, 2.756, 8.487], [8.355, 3.204, 9.236], [0.107, 2.63, 13.563], [1.742, 6.793, 5.556], [3.96, 10.063, 10.624], [8.683, 5.002, 6.935], [8.73, 0.126, 11.185], [7.022, 3.955, 11.765], [0.508, 7.337, 11.436], [5.403, 3.307, 6.529], [3.148, 7.397, 7.733], [1.824, 9.548, 8.058], [3.17, 6.574, 6.329], [3.683, 3.306, 8.507], [4.172, 9.455, 9.124], [4.973, 0.835, 10.538], [8.232, 3.536, 10.794], [7.146, 8.54, 12.073], [3.091, 3.889, 9.917], [4.602, 9.122, 11.802], [0.199, 6.823, 6.079], [8.494, 9.266, 6.651], [4.538, 7.1, 5.6], [6.724, 8.22, 5.079], [3.71, 3.001, 11.094], [4.207, 1.345, 13.022], [7.877, 6.436, 6.713], [0.592, 8.653, 8.645], [1.474, 3.918, 9.942], [10.077, 9.801, 9.128], [9.024, 0.401, 9.606], [8.56, 9.308, 12.131], [4.588, 9.006, 15.996], [7.638, 0.006, 8.889], [5.673, 7.91, 11.806], [9.38, 0.397, 15.858], [3.407, 5.007, 6.58], [8.854, 4.558, 8.508], [9.155, 2.87, 14.255], [5.357, 8.448, 6.018], [8.766, 9.865, 13.655], [4.016, 9.436, 6.36], [5.071, 6.837, 12.832], [8.147, 7.855, 5.869], [7.968, 3.675, 6.249], [6.979, 1.038, 6.541], [7.304, 10.127, 7.362], [4.804, 1.978, 11.644], [5.18, 5.801, 9.942], [0.365, 1.024, 13.56], [4.506, 4.257, 7.496], [0.11, 7.644, 7.481], [5.345, 5.358, 8.409], [5.912, 9.849, 15.564], [3.329, 9.028, 7.808], [9.567, 7.525, 5.101], [6.842, 2.643, 6.877], [6.058, 4.876, 10.897], [0.86, 9.39, 14.464], [1.236, 3.304, 14.488], [10.069, 10.391, 14.477], [3.617, 5.434, 10.214], [2.575, 10.396, 11.407], [5.628, 7.301, 10.279], [0.847, 4.445, 11.357], [9.732, 8.248, 11.841], [2.09, 4.787, 12.284], [10.55, 3.896, 25.771], [1.699, 1.533, 21.6], [7.061, 10.733, 22.016], [10.548, 10.586, 24.245], [5.298, 9.468, 23.958], [10.238, 6.476, 18.22], [5.406, 1.536, 21.625], [5.297, 6.746, 23.759], [5.299, 4.216, 23.949], [7.046, 3.897, 25.768], [5.471, 0.39, 19.912], [8.798, 9.471, 23.952], [5.675, 6.613, 18.201], [7.048, 5.335, 24.239], [10.55, 6.702, 25.71], [10.546, 1.453, 25.722], [5.201, 5.709, 20.159], [1.797, 9.466, 23.954], [7.657, 9.618, 17.929], [4.954, 3.282, 20.778], [1.797, 7.994, 25.342], [10.355, 9.648, 18.207], [5.213, 7.096, 21.659], [8.799, 4.221, 23.956], [1.675, 8.089, 19.678], [7.014, 5.596, 22.122], [8.946, 0.465, 19.955], [8.827, 1.465, 21.688], [5.306, 1.495, 23.761], [8.798, 6.749, 23.756], [3.545, 9.142, 25.773], [2.995, 1.066, 15.024], [3.564, 0.811, 22.056], [10.629, 8.039, 21.775], [7.132, 9.442, 20.086], [1.798, 2.747, 25.347], [8.845, 6.922, 21.597], [5.297, 7.995, 25.345], [3.604, 8.208, 21.697], [10.097, 4.429, 16.304], [10.55, 5.333, 24.239], [3.548, 6.7, 25.714], [1.802, 6.744, 23.756], [10.546, 9.144, 25.769], [3.548, 10.58, 24.244], [8.751, 4.954, 17.844], [7.047, 6.703, 25.713], [7.048, 9.144, 25.771], [8.799, 1.501, 23.761], [0.211, 9.47, 20.25], [1.8, 4.214, 23.952], [1.762, 5.659, 20.206], [3.549, 3.894, 25.77], [3.549, 5.332, 24.24], [8.797, 7.999, 25.341], [5.3, 2.749, 25.343], [3.55, 1.452, 25.714], [6.776, 4.404, 20.49], [1.794, 1.494, 23.764], [5.737, 8.112, 19.528], [6.748, 4.63, 18.505], [7.048, 10.587, 24.246], [10.685, 4.3, 20.472], [9.714, 3.33, 18.939], [7.302, 2.69, 21.372], [8.798, 2.748, 25.348], [3.556, 5.652, 22.133], [10.464, 5.519, 22.12], [7.052, 1.454, 25.722], [9.552, 8.0, 15.942], [7.078, 8.112, 21.702], [1.993, 7.05, 21.677], [2.292, 5.975, 14.931], [4.299, 0.813, 18.374], [7.164, 0.821, 15.996], [6.22, 2.595, 12.076], [0.83, 7.317, 14.794], [3.612, 6.046, 18.356], [6.123, 2.19, 14.991], [1.581, 7.424, 12.693], [8.706, 4.722, 14.606], [9.73, 1.252, 17.987], [10.549, 10.708, 22.107], [4.287, 2.514, 14.755], [2.041, 3.296, 20.75], [1.451, 3.574, 16.417], [1.655, 4.638, 18.01], [7.536, 4.71, 13.09], [1.656, 7.66, 16.742], [8.888, 8.297, 19.947], [8.084, 1.988, 17.379], [2.74, 10.287, 13.533], [3.613, 8.881, 14.68], [9.902, 6.042, 14.114], [7.725, 6.869, 17.902], [8.737, 5.35, 20.198], [10.338, 2.751, 21.683], [5.602, 1.362, 17.351], [3.84, 9.838, 17.255], [7.655, 5.034, 16.045], [1.736, 6.736, 18.272], [3.377, 3.413, 16.179], [3.442, 4.324, 19.695], [1.483, 0.506, 19.961], [3.493, 2.439, 18.727], [0.921, 1.982, 17.113], [3.37, 5.801, 13.305], [9.029, 8.29, 17.64], [5.058, 7.584, 16.606], [0.076, 3.212, 12.068], [4.307, 4.063, 13.748]]}, "run_times": ["melt and quench of 2 cells with the learned potential PET-MAD, 64 runs (183 atoms): 2,606 to 5,944 s each on 4 vCPUs (AMD EPYC, Intel Xeon).", "r²SCAN relaxation, 127 runs (183 atoms): 111 to 763 s each on 16 vCPUs (AMD EPYC, Intel Xeon).", "HSE06 single point, 4 runs (183 atoms): 611 to 882 s each on 16 vCPUs (AMD EPYC, Intel Xeon)."]}